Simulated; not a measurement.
{"series": "A free film of polar orthorhombic (Pca2₁) HfO2 with (100) faces, 4 layers of cations thick, bare", "what_changes": "the strain", "about": "These values are gathered from the members' own records, and the series may have further members that aren't given here. A pair of members is compared in the methods that have both. The methods disagree on it if two put it in opposite orders, each by more than any stated margin, and it's otherwise too close to tell if one is within that margin. Signs are counted likewise. A percentage is null where the mean size is within the margin. Agreement between methods doesn't show that they're right.", "quantities": [{"quantity": "the film's energy over the compound's usual crystal, in meV per cation", "methods_and_checks": ["Single points, in VASP unless another code is named, on r²SCAN+rVV10 structures that the learned potential PET-MAD searched, at 0 K with static nuclei. One-shot HSE06 is HSE06's energy and levels on r²SCAN+rVV10's orbitals, without self-consistency. r²SCAN+rVV10's bare surface energies, as means over Wulff shapes, against 17 measured on oxides, nearly all by calorimetry on powders: 28% off on average (our mark is 25%), and 7 are too large in size; the changes between them are 79% off (mark 50%), and 37 of 49 go the right way. This missed our marks. The measurements disagree too: monoclinic ZrO2 has 3.45 J/m² by its heat of solution (Radha et al., 2009), and 1.93 by that of adsorbing water (Drazin and Castro, 2015). r²SCAN+rVV10's shifts of the outer atoms, against 18 from diffraction on TiO2, Al2O3, MgO and ZnO: 64% off on average (our mark is 40%), and 12 are too large in size; 16 of 18 have the right sign. This missed our marks. A search with twice the effort, from another seed, found a lower form, by over 0.02 J/m², in 0 of 40 bare films that keep their phase. The largest gain was 0.00 J/m², or 0% of their mean surface energy. The records give the forms so found, but a film with no such start may have missed as much."], "members": [{"member": "at its crystal's own lattice", "r²SCAN+rVV10": 809.8, "r²SCAN": 715.3, "PBEsol": 689.2, "LDA": 789.7, "one-shot HSE06": 657.7, "HSE06": 655.9}, {"member": "with its lattice free", "note": "It has left its phase, as it was cut, and its middle fits the polar orthorhombic (Pmn2₁) crystal. The levels' k-mesh misses the film's lowest empty level, so its electron affinity and gap aren't given.", "r²SCAN+rVV10": 605.5, "r²SCAN": 516.0, "PBEsol": 486.2, "LDA": 573.0, "one-shot HSE06": 459.6, "HSE06": 458.9}], "agreement": {"margin": 4.0, "all methods": {"on_each_member's_sign": {"agree": 2, "disagree": 0}, "on_each_pair's_order": {"agree": 1, "disagree": 0}}, "r²SCAN against r²SCAN+rVV10": {"on_each_member's_sign": {"agree": 2, "disagree": 0}, "on_each_pair's_order": {"agree": 1, "disagree": 0}, "mean_difference": -92.0, "mean_absolute_difference_as_percent_of_the_mean_size": 13.0, "mean_absolute_difference_in_changes_between_members_as_percent_of_their_mean_size": 2.4}, "PBEsol against r²SCAN+rVV10": {"on_each_member's_sign": {"agree": 2, "disagree": 0}, "on_each_pair's_order": {"agree": 1, "disagree": 0}, "mean_difference": -120.0, "mean_absolute_difference_as_percent_of_the_mean_size": 17.0, "mean_absolute_difference_in_changes_between_members_as_percent_of_their_mean_size": 0.6}, "LDA against r²SCAN+rVV10": {"on_each_member's_sign": {"agree": 2, "disagree": 0}, "on_each_pair's_order": {"agree": 1, "disagree": 0}, "mean_difference": -26.3, "mean_absolute_difference_as_percent_of_the_mean_size": 3.7, "mean_absolute_difference_in_changes_between_members_as_percent_of_their_mean_size": 6.1}, "one-shot HSE06 against r²SCAN+rVV10": {"on_each_member's_sign": {"agree": 2, "disagree": 0}, "on_each_pair's_order": {"agree": 1, "disagree": 0}, "mean_difference": -149.0, "mean_absolute_difference_as_percent_of_the_mean_size": 21.1, "mean_absolute_difference_in_changes_between_members_as_percent_of_their_mean_size": 3.0}, "HSE06 against r²SCAN+rVV10": {"on_each_member's_sign": {"agree": 2, "disagree": 0}, "on_each_pair's_order": {"agree": 1, "disagree": 0}, "mean_difference": -150.0, "mean_absolute_difference_as_percent_of_the_mean_size": 21.2, "mean_absolute_difference_in_changes_between_members_as_percent_of_their_mean_size": 3.6}}}]}